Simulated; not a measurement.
{"formula": "Hf3GeO8", "space_group": "P-43m", "property": "Bader charges", "method": {"name": "r²SCAN, with Bader's analysis of the density", "program": "our DFT code", "known_error": "In our tests on over 100 crystals, our DFT code's and VASP's mean charges of an element differed by 0.01 e in the median, and by about 0.3 e at most, in perchlorates, where our DFT code's match a calculation with all the electrons."}, "notes": ["A Bader charge is not an oxidation state: in a salt it's usually smaller, and in an alloy it also counts how the atoms share the space.", "Our own script averages the atoms' charges, and gives any maximum of the density on a bond between two like atoms of a non-metal or metalloid to those atoms.", "The values leave out spin–orbit coupling.", "The remaining notes are on the crystal's structure and ground state.", "The gap in r²SCAN is typically 20 to 30% too narrow, by our tests."], "structure": {"cell": {"a": 5.036}, "sites": [["Hf", "3c", 0, 0.5, 0.5], ["Ge", "1a", 0, 0, 0], ["O", "4e", 0.2043, 0.2043, 0.2043], ["O", "4e", 0.6997, 0.6997, 0.6997]], "relaxed_in": "r²SCAN", "starting_structure": "a calculated one from the Alexandria database"}, "values": {"mean_charges_e": {"Hf": 2.75, "Ge": 2.5, "O": -1.34}, "mean_basin_volumes_Å3": {"Hf": 9.7, "Ge": 6.7, "O": 11.5}}, "ground_state": {"method": "r²SCAN", "program": "our DFT code", "energy_above_hull_meV_per_atom": 13, "magnetic_order": "none"}, "run_times": {"this_property": ["Our DFT code, r²SCAN single point with Bader charges (12 atoms, 500 k-points): 38 s on 4 vCPUs (Intel Xeon)."]}}